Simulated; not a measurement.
{"formula": "K2TlSbCl6", "space_group": "R3", "property": "electric field gradients and quadrupole couplings", "method": {"name": "r²SCAN+rVV10", "program": "dft", "known_error": "In our tests on 74 crystals, 83 quadrupole couplings of various elements lay typically 10% from the measured ones, and within 25% four times in five, though small ones can be far off."}, "notes": ["The gradients are for atoms at rest. Vzz is the tensor's principal value of largest size. A coupling is the size of eQVzz/h, for the isotope's tabulated quadrupole moment Q (Stone, IAEA, INDC(NDS)-0833, 2021). A site's number counts its element's sites in the structure's order.", "Spin–orbit coupling is left out, which can move the gradients at and beside Tl and Sb. In our tests it moved some heavy elements' by next to nothing, and Bi's in Bi₂Se₃ by over half.", "We haven't compared a gradient at Tl with measurement, so the known error doesn't cover it.", "The remaining notes are on the crystal's structure and ground state.", "Without spin–orbit coupling, the gap in r²SCAN+rVV10 of a halide of Tl or Pb is typically about 10% too narrow.", "With spin–orbit coupling a gap in r²SCAN+rVV10 is usually too narrow, so it needn't be nearer the real one than the gap without."], "values": {"sites": {"K1": {"Vzz_1e21_V_per_m2": 1.25, "asymmetry": 0.0, "isotope": "39K", "quadrupole_coupling_size_MHz": 1.82, "highest_NQR_line_MHz": 0.912}, "K2": {"Vzz_1e21_V_per_m2": 0.95, "asymmetry": 0.0, "isotope": "39K", "quadrupole_coupling_size_MHz": 1.38, "highest_NQR_line_MHz": 0.69}, "Tl": {"Vzz_1e21_V_per_m2": 2.15, "asymmetry": 0.0}, "Sb": {"Vzz_1e21_V_per_m2": -1.79, "asymmetry": 0.0, "isotope": "121Sb", "quadrupole_coupling_size_MHz": 23.5, "highest_NQR_line_MHz": 7.06}, "Cl1": {"Vzz_1e21_V_per_m2": 9.23, "asymmetry": 0.13, "Vzz_axis": "towards a neighbouring Sb", "isotope": "35Cl", "quadrupole_coupling_size_MHz": 18.2, "highest_NQR_line_MHz": 9.14}, "Cl2": {"Vzz_1e21_V_per_m2": 12.5, "asymmetry": 0.01, "Vzz_axis": "towards a neighbouring Sb", "isotope": "35Cl", "quadrupole_coupling_size_MHz": 24.6, "highest_NQR_line_MHz": 12.3}}}, "structure": {"cell": {"a": 7.738, "c": 18.75}, "sites": [["K", "3a", 0, 0, 0], ["K", "3a", 0, 0, 0.486], ["Tl", "3a", 0, 0, 0.2141], ["Sb", "3a", 0, 0, 0.7046], ["Cl", "9b", 0.0051, 0.388, 0.4437], ["Cl", "9b", 0.0775, 0.6827, 0.2854]], "relaxed_in": "r²SCAN+rVV10", "starting_structure": "a calculated one from the Alexandria database"}, "ground_state": {"method": "r²SCAN+rVV10", "program": "dft", "energy_above_hull_meV_per_atom": 48, "magnetic_order": "none"}, "notes_on_the_results": {"notes": ["By Löwdin's projections, Cl1's p orbital along the axis of Vzz holds 1.72 electrons, and the two across it 1.93 each on average; Cl2's p orbital along the axis of Vzz holds 1.67 electrons, and the two across it 1.93 each on average. These counts move charge from anions to cations, so they compare only between sites with like neighbours, and to about 0.03 electron. In our tests such counts followed large changes of a gradient, but not always those of about 10%."]}, "run_times": {"this_property": ["r²SCAN+rVV10 single point with electric field gradients (10 atoms, 5×5×5 k-mesh): 35 s on 4 vCPUs (Intel Xeon).", "r²SCAN+rVV10 single point (10 atoms, 5×5×5 k-mesh): 45 s on 4 vCPUs (Intel Xeon).", "Together these used 5.3 vCPU-minutes."]}}